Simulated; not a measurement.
{"formula": "CaY2Co4Ga2", "space_group": "C2/m", "property": "magnetic moments under pressure", "method": {"name": "r²SCAN, from cells of slightly less and more volume with the shape and atoms relaxed, at 0 K", "program": "dft", "known_error": "In our tests of r²SCAN on three strongly magnetic metals, the net moment's fall with pressure was within 12% of the measured one in two of them, but three times too small in YFe₂, and in 29 crystals whose d ln m/d ln V was 1 or more, another meta-GGA found no magnetic order in half, and typically differed by a factor of two in the rest."}, "notes": ["The remaining notes are on the crystal's structure and ground state.", "r²SCAN puts the magnetic metals Cr, Fe and Co too low in energy beside many of their compounds, so one that has been made can seem unstable, most of all where that element is among its competing phases.", "r²SCAN can give a metal moments that are too large, or that the real one lacks, and can choose the wrong order."], "structure": {"cell": {"a": 10.225, "b": 4.177, "c": 8.063, "beta": 104.61}, "sites": [["Ca", "2a", 0, 0, 0], ["Y", "4i", 0.381, 0, 0.6204], ["Co", "4i", 0.0884, 0, 0.6248], ["Co", "4i", 0.2434, 0, 0.9201], ["Ga", "4i", 0.3115, 0, 0.2335]], "relaxed_in": "r²SCAN", "starting_structure": "a calculated one from the Open Quantum Materials Database"}, "values": {"log_moment_slope_with_log_volume": 1.06, "hydrostatic_bulk_modulus_GPa": 83.5}, "ground_state": {"method": "r²SCAN", "program": "dft", "energy_above_hull_meV_per_atom": 82, "magnetic_order": "ferromagnetic"}, "notes_on_the_results": {"notes": ["With 2% less and more volume (steps of 0.02 in ln V), and the shape and atoms relaxed, in the same magnetic order, the pressure changes by +1.75 and −1.59 GPa, which is a bulk modulus of 83.5 GPa. Each 1% of volume changes a by 0.45%, b by 0.26% and c by 0.33%, and the angles too.", "The integral of the spin density's size, which is 0.90 μB per atom, changes by −2.15% when squeezed and by +2.11% when stretched, so d ln m/d ln V is 1.06. The net moment changes by −0.038 and +0.039 μB per formula unit."]}, "run_times": {"this_property": ["r²SCAN relaxation in a fixed cell, 9 runs (9 atoms, 576 k-points, spin-polarised): from 37 s (2 steps) to 2.8 min (4 steps) on 16 vCPUs, summing to 10 min."]}}